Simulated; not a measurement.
{"material": "amorphous Be₀.₇Si₀.₃O₁.₃ on GaN", "family": "amorphous insulators on GaN and silicon carbide", "design": {"channel": "GaN", "host": "Be", "guest": "Si", "share": 0.3, "nitrogen": 0}, "what": "one periodic stack of amorphous Be₀.₇Si₀.₃O₁.₃ and GaN(0001), with two interfaces", "formula": "Be42Ga120H18N120O87Si18", "method": "Quenched from the melt with the learned potential PET-MAD, and partly relaxed in r²SCAN with the channel's inner planes held. The barriers use this stack's line-up, HSE06 edges for the channel, and dielectric-dependent PBE0 edges for the vibrating glass. The channel is two mirrored halves, whose backs are capped with hydrogen and face each other across a gap.", "check_against_measurements": {"summary": "Barriers for holes were compared with 18 photoemission values from three groups, mostly of simple oxides on GaN. A change of insulator within one group's values was 0.63 eV off, against 1.03 eV for predicting no change, but among the metal oxides alone it was hardly better than predicting no change. Barriers for electrons failed the same check (1.6 eV off, no better than no change), and oxynitrides, the interface's own dipole and the other properties are unchecked.", "properties": {"barrier for holes": {"bar": "missed, with an error in a change of 0.63 eV, where 0.5 was allowed and predicting no change gives 1.03", "least_change_taken_as_resolved": "0.65 eV"}}, "failed": {"barrier for electrons": "an error in a change of 1.63 eV, against a bar of 0.50 and 1.60 for predicting no change"}}, "known_limit": "Against 12 measured cases on GaN and SiC, ten of this method's conduction edges were within about 0.8 eV, as often high as low. MgO's was about 3 eV too low, and that of an oxide of Al and Ti 1.5 eV too high. So a change in the barrier for electrons between insulators was no better than predicting none.", "caveats": ["By our own rule, a cell is partly crystallised if its cations' strongest Bragg peak is over half a perfect crystal's. Glassy ones have 0.15 to 0.4 of it, and some lie between.", "The hybrid's gaps of these glasses can miss those of real films by about 2 eV either way. Silica's is 9.9 eV against a measured 8.9 (Afanas'ev and Stesmans, 2000), and MgO's barriers on GaN are 2.3 eV for holes and 0.1 for electrons, against a measured 1.2 and 2.8 (Supardan and colleagues, 2019)."], "quench_ps": 14.7, "partly_crystallised": false, "strongest_bragg_peak_of_the_cations": 0.172, "barriers_ev": {"electrons": 2.839, "holes": 2.563}, "r2scan_gap_at_one_k_point_ev": 2.296, "largest_force_left_ev_angstrom": 0.095, "structure_from_learned_potential": {"lattice_angstrom": [[9.567, 5.524, 0.0], [-9.567, 5.524, 0.0], [0.0, 0.0, 45.089]], "sites_fractional": [["Ga", 0.0001, 0.4977, 0.6239], ["Ga", 0.1671, 0.8323, 0.6197], ["Ga", 0.9893, 0.9909, 0.6258], ["Ga", 0.1647, 0.3271, 0.6217], ["Ga", 0.3321, 0.6671, 0.6204], ["Ga", 0.3343, 0.1642, 0.6256], ["Ga", 0.4939, 0.4991, 0.6234], ["Ga", 0.6669, 0.8311, 0.6216], ["Ga", 0.4997, 0.998, 0.6144], ["Ga", 0.6788, 0.3371, 0.6199], ["Ga", 0.8356, 0.6646, 0.6223], ["Ga", 0.8329, 0.1616, 0.6243], ["N", 0.1666, 0.666, 0.6068], ["N", 0.3358, 0.0035, 0.607], ["N", 0.1639, 0.1557, 0.6098], ["N", 0.33, 0.498, 0.6072], ["N", 0.5001, 0.8317, 0.6067], ["N", 0.5031, 0.3337, 0.6108], ["N", 0.6646, 0.6612, 0.6089], ["N", 0.8315, 0.997, 0.6074], ["N", 0.668, 0.1636, 0.6075], ["N", 0.8405, 0.5052, 0.6062], ["N", 0.9997, 0.8331, 0.6083], ["N", 0.9973, 0.3285, 0.6091], ["Ga", 0.166, 0.6659, 0.5643], ["Ga", 0.3322, 0.0011, 0.5637], ["Ga", 0.1655, 0.1637, 0.5659], ["Ga", 0.3327, 0.4993, 0.5644], ["Ga", 0.5003, 0.8316, 0.5633], ["Ga", 0.4998, 0.3334, 0.5658], ["Ga", 0.6665, 0.6654, 0.5652], ["Ga", 0.8341, 0.0001, 0.565], ["Ga", 0.6691, 0.1675, 0.5638], ["Ga", 0.8357, 0.5021, 0.564], ["Ga", 0.9992, 0.834, 0.5651], ["Ga", 0.9996, 0.333, 0.5655], ["N", 0.0, 0.5, 0.5505], ["N", 0.1667, 0.8333, 0.5505], ["N", 0.0, 0.0, 0.5505], ["N", 0.1667, 0.3333, 0.5505], ["N", 0.3333, 0.6667, 0.5505], ["N", 0.3333, 0.1667, 0.5505], ["N", 0.5, 0.5, 0.5505], ["N", 0.6667, 0.8333, 0.5505], ["N", 0.5, 0.0, 0.5505], ["N", 0.6667, 0.3333, 0.5505], ["N", 0.8333, 0.6667, 0.5505], ["N", 0.8333, 0.1667, 0.5505], ["Ga", 0.0, 0.5, 0.5071], ["Ga", 0.1667, 0.8333, 0.5071], ["Ga", 0.0, 0.0, 0.5071], ["Ga", 0.1667, 0.3333, 0.5071], ["Ga", 0.3333, 0.6667, 0.5071], ["Ga", 0.3333, 0.1667, 0.5071], ["Ga", 0.5, 0.5, 0.5071], ["Ga", 0.6667, 0.8333, 0.5071], ["Ga", 0.5, 0.0, 0.5071], ["Ga", 0.6667, 0.3333, 0.5071], ["Ga", 0.8333, 0.6667, 0.5071], ["Ga", 0.8333, 0.1667, 0.5071], ["N", 0.1667, 0.6667, 0.4929], ["N", 0.3333, 1.0, 0.4929], ["N", 0.1667, 0.1667, 0.4929], ["N", 0.3333, 0.5, 0.4929], ["N", 0.5, 0.8333, 0.4929], ["N", 0.5, 0.3333, 0.4929], ["N", 0.6667, 0.6667, 0.4929], ["N", 0.8333, 1.0, 0.4929], ["N", 0.6667, 0.1667, 0.4929], ["N", 0.8333, 0.5, 0.4929], ["N", 0.0, 0.8333, 0.4929], ["N", 1.0, 0.3333, 0.4929], ["Ga", 0.1667, 0.6667, 0.4495], ["Ga", 0.3333, 1.0, 0.4495], ["Ga", 0.1667, 0.1667, 0.4495], ["Ga", 0.3333, 0.5, 0.4495], ["Ga", 0.5, 0.8333, 0.4495], ["Ga", 0.5, 0.3333, 0.4495], ["Ga", 0.6667, 0.6667, 0.4495], ["Ga", 0.8333, 1.0, 0.4495], ["Ga", 0.6667, 0.1667, 0.4495], ["Ga", 0.8333, 0.5, 0.4495], ["Ga", 0.0, 0.8333, 0.4495], ["Ga", 1.0, 0.3333, 0.4495], ["N", 0.0, 0.5, 0.4353], ["N", 0.1667, 0.8333, 0.4353], ["N", 0.0, 0.0, 0.4353], ["N", 0.1667, 0.3333, 0.4353], ["N", 0.3333, 0.6667, 0.4353], ["N", 0.3333, 0.1667, 0.4353], ["N", 0.5, 0.5, 0.4353], ["N", 0.6667, 0.8333, 0.4353], ["N", 0.5, 0.0, 0.4353], ["N", 0.6667, 0.3333, 0.4353], ["N", 0.8333, 0.6667, 0.4353], ["N", 0.8333, 0.1667, 0.4353], ["Ga", 0.0, 0.5, 0.3919], ["Ga", 0.1667, 0.8333, 0.3919], ["Ga", 0.0, 0.0, 0.3919], ["Ga", 0.1667, 0.3333, 0.3919], ["Ga", 0.3333, 0.6667, 0.3919], ["Ga", 0.3333, 0.1667, 0.3919], ["Ga", 0.5, 0.5, 0.3919], ["Ga", 0.6667, 0.8333, 0.3919], ["Ga", 0.5, 0.0, 0.3919], ["Ga", 0.6667, 0.3333, 0.3919], ["Ga", 0.8333, 0.6667, 0.3919], ["Ga", 0.8333, 0.1667, 0.3919], ["N", 0.1667, 0.6667, 0.3777], ["N", 0.3333, 1.0, 0.3777], ["N", 0.1667, 0.1667, 0.3777], ["N", 0.3333, 0.5, 0.3777], ["N", 0.5, 0.8333, 0.3777], ["N", 0.5, 0.3333, 0.3777], ["N", 0.6667, 0.6667, 0.3777], ["N", 0.8333, 1.0, 0.3777], ["N", 0.6667, 0.1667, 0.3777], ["N", 0.8333, 0.5, 0.3777], ["N", 0.0, 0.8333, 0.3777], ["N", 1.0, 0.3333, 0.3777], ["H", 0.3333, 1.0, 0.355], ["H", 0.1667, 0.1667, 0.355], ["H", 0.3333, 0.5, 0.355], ["H", 0.5, 0.8333, 0.355], ["H", 0.6667, 0.6667, 0.355], ["H", 0.6667, 0.1667, 0.355], ["H", 0.8333, 0.5, 0.355], ["H", 0.0, 0.8333, 0.355], ["H", 1.0, 0.3333, 0.355], ["Ga", 0.9996, 0.505, 0.9996], ["Ga", 0.1646, 0.8374, 0.002], ["Ga", 0.0021, 0.0031, 0.9973], ["Ga", 0.1533, 0.3255, 0.9997], ["Ga", 0.3297, 0.6698, 0.0015], ["Ga", 0.3281, 0.1661, 0.0011], ["Ga", 0.4966, 0.497, 0.0025], ["Ga", 0.659, 0.8286, 0.9986], ["Ga", 0.5001, 0.0049, 0.0002], ["Ga", 0.6648, 0.3357, 0.001], ["Ga", 0.8318, 0.6722, 0.001], ["Ga", 0.8326, 0.173, 0.9993], ["N", 0.1632, 0.6682, 0.0154], ["N", 0.3331, 0.002, 0.0147], ["N", 0.1628, 0.1665, 0.0155], ["N", 0.3263, 0.4971, 0.0125], ["N", 0.4992, 0.8368, 0.0144], ["N", 0.4973, 0.3312, 0.0153], ["N", 0.6624, 0.667, 0.0154], ["N", 0.83, 0.9998, 0.0109], ["N", 0.6664, 0.1709, 0.0151], ["N", 0.8326, 0.5037, 0.0134], ["N", 0.9974, 0.8368, 0.015], ["N", 0.9965, 0.3395, 0.0147], ["Ga", 0.1658, 0.6665, 0.058], ["Ga", 0.3338, 0.0005, 0.0577], ["Ga", 0.1657, 0.1661, 0.0577], ["Ga", 0.3317, 0.499, 0.0571], ["Ga", 0.5008, 0.8343, 0.0575], ["Ga", 0.4997, 0.3325, 0.0581], ["Ga", 0.6666, 0.6674, 0.058], ["Ga", 0.8334, 0.9998, 0.056], ["Ga", 0.667, 0.1672, 0.0577], ["Ga", 0.8338, 0.5006, 0.0573], ["Ga", 0.9998, 0.8345, 0.0577], ["Ga", 0.9996, 0.3343, 0.0576], ["N", 0.0, 0.5, 0.0718], ["N", 0.1667, 0.8333, 0.0718], ["N", 0.0, 0.0, 0.0718], ["N", 0.1667, 0.3333, 0.0718], ["N", 0.3333, 0.6667, 0.0718], ["N", 0.3333, 0.1667, 0.0718], ["N", 0.5, 0.5, 0.0718], ["N", 0.6667, 0.8333, 0.0718], ["N", 0.5, 0.0, 0.0718], ["N", 0.6667, 0.3333, 0.0718], ["N", 0.8333, 0.6667, 0.0718], ["N", 0.8333, 0.1667, 0.0718], ["Ga", 0.0, 0.5, 0.1152], ["Ga", 0.1667, 0.8333, 0.1152], ["Ga", 0.0, 0.0, 0.1152], ["Ga", 0.1667, 0.3333, 0.1152], ["Ga", 0.3333, 0.6667, 0.1152], ["Ga", 0.3333, 0.1667, 0.1152], ["Ga", 0.5, 0.5, 0.1152], ["Ga", 0.6667, 0.8333, 0.1152], ["Ga", 0.5, 0.0, 0.1152], ["Ga", 0.6667, 0.3333, 0.1152], ["Ga", 0.8333, 0.6667, 0.1152], ["Ga", 0.8333, 0.1667, 0.1152], ["N", 0.1667, 0.6667, 0.1294], ["N", 0.3333, 1.0, 0.1294], ["N", 0.1667, 0.1667, 0.1294], ["N", 0.3333, 0.5, 0.1294], ["N", 0.5, 0.8333, 0.1294], ["N", 0.5, 0.3333, 0.1294], ["N", 0.6667, 0.6667, 0.1294], ["N", 0.8333, 1.0, 0.1294], ["N", 0.6667, 0.1667, 0.1294], ["N", 0.8333, 0.5, 0.1294], ["N", 0.0, 0.8333, 0.1294], ["N", 1.0, 0.3333, 0.1294], ["Ga", 0.1667, 0.6667, 0.1728], ["Ga", 0.3333, 1.0, 0.1728], ["Ga", 0.1667, 0.1667, 0.1728], ["Ga", 0.3333, 0.5, 0.1728], ["Ga", 0.5, 0.8333, 0.1728], ["Ga", 0.5, 0.3333, 0.1728], ["Ga", 0.6667, 0.6667, 0.1728], ["Ga", 0.8333, 1.0, 0.1728], ["Ga", 0.6667, 0.1667, 0.1728], ["Ga", 0.8333, 0.5, 0.1728], ["Ga", 0.0, 0.8333, 0.1728], ["Ga", 1.0, 0.3333, 0.1728], ["N", 0.0, 0.5, 0.187], ["N", 0.1667, 0.8333, 0.187], ["N", 0.0, 0.0, 0.187], ["N", 0.1667, 0.3333, 0.187], ["N", 0.3333, 0.6667, 0.187], ["N", 0.3333, 0.1667, 0.187], ["N", 0.5, 0.5, 0.187], ["N", 0.6667, 0.8333, 0.187], ["N", 0.5, 0.0, 0.187], ["N", 0.6667, 0.3333, 0.187], ["N", 0.8333, 0.6667, 0.187], ["N", 0.8333, 0.1667, 0.187], ["Ga", 0.0, 0.5, 0.2304], ["Ga", 0.1667, 0.8333, 0.2304], ["Ga", 0.0, 0.0, 0.2304], ["Ga", 0.1667, 0.3333, 0.2304], ["Ga", 0.3333, 0.6667, 0.2304], ["Ga", 0.3333, 0.1667, 0.2304], ["Ga", 0.5, 0.5, 0.2304], ["Ga", 0.6667, 0.8333, 0.2304], ["Ga", 0.5, 0.0, 0.2304], ["Ga", 0.6667, 0.3333, 0.2304], ["Ga", 0.8333, 0.6667, 0.2304], ["Ga", 0.8333, 0.1667, 0.2304], ["N", 0.1667, 0.6667, 0.2446], ["N", 0.3333, 1.0, 0.2446], ["N", 0.1667, 0.1667, 0.2446], ["N", 0.3333, 0.5, 0.2446], ["N", 0.5, 0.8333, 0.2446], ["N", 0.5, 0.3333, 0.2446], ["N", 0.6667, 0.6667, 0.2446], ["N", 0.8333, 1.0, 0.2446], ["N", 0.6667, 0.1667, 0.2446], ["N", 0.8333, 0.5, 0.2446], ["N", 0.0, 0.8333, 0.2446], ["N", 1.0, 0.3333, 0.2446], ["H", 0.3333, 1.0, 0.2672], ["H", 0.1667, 0.1667, 0.2672], ["H", 0.3333, 0.5, 0.2672], ["H", 0.5, 0.8333, 0.2672], ["H", 0.6667, 0.6667, 0.2672], ["H", 0.6667, 0.1667, 0.2672], ["H", 0.8333, 0.5, 0.2672], ["H", 0.0, 0.8333, 0.2672], ["H", 1.0, 0.3333, 0.2672], ["O", 0.317, 0.5486, 0.9048], ["Be", 0.4051, 0.3632, 0.8003], ["O", 0.4486, 0.0638, 0.7662], ["Be", 0.112, 0.426, 0.7576], ["O", 0.6949, 0.2979, 0.7549], ["O", 0.1653, 0.5764, 0.7649], ["O", 0.7833, 0.9276, 0.8067], ["O", 0.791, 0.3554, 0.653], ["O", 0.2115, 0.8648, 0.6584], ["O", 0.8595, 0.1681, 0.8118], ["Be", 0.9285, 0.721, 0.7795], ["O", 0.6619, 0.3412, 0.9586], ["Be", 0.3218, 0.0183, 0.885], ["O", 0.3324, 0.3344, 0.7102], ["O", 0.2214, 0.0183, 0.7951], ["O", 0.1539, 0.6742, 0.911], ["O", 0.5307, 0.6683, 0.7092], ["O", 0.368, 0.3634, 0.8738], ["Be", 0.0831, 0.9511, 0.8555], ["O", 0.6658, 0.966, 0.8748], ["Si", 0.2339, 0.2836, 0.8494], ["O", 0.7227, 0.435, 0.7023], ["Be", 0.6557, 0.6677, 0.7252], ["Si", 0.594, 0.4218, 0.9399], ["Si", 0.1949, 0.851, 0.693], ["Be", 0.8118, 0.2519, 0.8358], ["Be", 0.9841, 0.2765, 0.8884], ["Si", 0.7541, 0.1076, 0.8928], ["O", 0.3635, 0.1654, 0.6662], ["Si", 0.2106, 0.607, 0.6812], ["Si", 0.1097, 0.6805, 0.7654], ["O", 0.0765, 0.2459, 0.9636], ["O", 0.3411, 0.9805, 0.7084], ["O", 0.074, 0.5302, 0.6613], ["O", 0.8199, 0.1088, 0.6631], ["O", 0.1535, 0.8256, 0.9613], ["Be", 0.7967, 0.4892, 0.8762], ["O", 0.2408, 0.5, 0.6996], ["O", 0.3587, 0.0223, 0.9179], ["Be", 0.1877, 0.7105, 0.9512], ["O", 0.1918, 0.307, 0.6606], ["O", 0.0377, 0.5525, 0.9581], ["O", 0.4358, 0.1511, 0.8683], ["O", 0.5188, 0.5248, 0.8005], ["Si", 0.3267, 0.7455, 0.8335], ["O", 0.6425, 0.818, 0.6618], ["Si", 0.3068, 0.4129, 0.6833], ["Be", 0.4836, 0.9964, 0.9274], ["O", 0.1712, 0.9059, 0.8746], ["O", 0.4922, 0.8672, 0.7357], ["O", 0.9411, 0.8731, 0.8399], ["Si", 0.2626, 0.3884, 0.8991], ["Be", 0.9173, 0.8115, 0.6813], ["O", 0.5887, 0.1625, 0.6829], ["O", 0.6466, 0.1287, 0.9141], ["O", 0.3579, 0.6916, 0.6617], ["O", 0.603, 0.7643, 0.9588], ["O", 0.8071, 0.7169, 0.7118], ["Be", 0.6593, 0.6582, 0.9504], ["O", 0.8252, 0.2161, 0.96], ["Si", 0.0037, 0.5729, 0.8287], ["Si", 0.104, 0.0241, 0.7727], ["O", 0.952, 0.3306, 0.7619], ["Be", 0.9254, 0.0716, 0.8092], ["O", 0.8569, 0.6636, 0.6628], ["O", 0.8984, 0.1361, 0.9099], ["O", 0.9075, 0.5829, 0.8537], ["Si", 0.7905, 0.8009, 0.8248], ["O", 0.869, 0.5096, 0.9096], ["Be", 0.9276, 0.311, 0.7945], ["Be", 0.4829, 0.3116, 0.8841], ["Be", 0.2857, 0.1253, 0.8205], ["O", 0.0553, 0.8502, 0.7032], ["O", 0.8154, 0.6929, 0.9611], ["Be", 0.822, 0.1368, 0.6962], ["O", 0.6346, 0.3838, 0.8655], ["O", 0.7856, 0.6901, 0.7956], ["O", 0.9859, 0.8687, 0.7624], ["Be", 0.6133, 0.1474, 0.7678], ["Si", 0.2716, 0.2841, 0.7433], ["O", 0.5356, 0.045, 0.9608], ["Be", 0.9563, 0.7783, 0.731], ["Be", 0.5207, 0.8632, 0.8842], ["O", 0.2135, 0.2569, 0.9194], ["O", 0.7608, 0.9961, 0.7116], ["O", 0.4432, 0.2508, 0.8189], ["O", 0.9178, 0.9341, 0.6643], ["Si", 0.6354, 0.6073, 0.7758], ["O", 0.3251, 0.7068, 0.9616], ["O", 0.4612, 0.8372, 0.9171], ["O", 0.4554, 0.5156, 0.6641], ["O", 0.835, 0.2768, 0.7082], ["Si", 0.5534, 0.2453, 0.8429], ["Be", 0.956, 0.2354, 0.9409], ["Be", 0.6769, 0.1796, 0.948], ["O", 0.1969, 0.7123, 0.7046], ["O", 0.0277, 0.6772, 0.7989], ["Be", 0.7349, 0.0318, 0.7957], ["Be", 0.3161, 0.9431, 0.789], ["Be", 0.8302, 0.3046, 0.7431], ["O", 0.9278, 0.4086, 0.8187], ["O", 0.134, 0.3204, 0.8708], ["Be", 0.6395, 0.3823, 0.7348], ["O", 0.3097, 0.1787, 0.9613], ["O", 0.2039, 0.3667, 0.7556], ["Be", 0.7885, 0.5896, 0.6916], ["Be", 0.3757, 0.154, 0.934], ["O", 0.3771, 0.7775, 0.8687], ["O", 0.6872, 0.0598, 0.7666], ["O", 0.1832, 0.1167, 0.8467], ["O", 0.0481, 0.1063, 0.7915], ["Be", 0.3879, 0.9201, 0.7424], ["Be", 0.8463, 0.651, 0.9274], ["Si", 0.0109, 0.5189, 0.9223], ["O", 0.533, 0.497, 0.9621], ["O", 0.2416, 0.8376, 0.7607], ["O", 0.6554, 0.2038, 0.8274], ["O", 0.8451, 0.2427, 0.8695], ["Be", 0.78, 0.9488, 0.6758], ["O", 0.1615, 0.6257, 0.8386], ["O", 0.9846, 0.7822, 0.9172], ["O", 0.9668, 0.6544, 0.7482], ["O", 0.1788, 0.1111, 0.7424], ["O", 0.6419, 0.5196, 0.748], ["O", 0.6801, 0.5656, 0.9199], ["O", 0.4099, 0.679, 0.8186], ["O", 0.6495, 0.707, 0.8418], ["Be", 0.1575, 0.1691, 0.9492], ["Be", 0.5119, 0.6326, 0.8243], ["O", 0.6204, 0.727, 0.7579], ["Be", 0.0496, 0.869, 0.9464], ["Be", 0.6556, 0.9731, 0.7367], ["Be", 0.4708, 0.7663, 0.9461], ["Si", 0.7377, 0.3098, 0.686], ["Si", 0.438, 0.141, 0.6939], ["Be", 0.0988, 0.7865, 0.8977], ["Be", 0.4274, 0.1861, 0.7551], ["Be", 0.5108, 0.6885, 0.6757], ["O", 0.4842, 0.2382, 0.7234], ["O", 0.0251, 0.3845, 0.9155], ["O", 0.274, 0.3476, 0.8176], ["O", 0.3893, 0.2949, 0.7677], ["O", 0.4845, 0.2994, 0.9182], ["O", 0.3443, 0.8824, 0.8171], ["Be", 0.3119, 0.6892, 0.8993], ["O", 0.0447, 0.9993, 0.9576], ["Be", 0.5082, 0.7376, 0.736]]}, "structure_after_r2scan": {"lattice_angstrom": [[9.567, 5.524, 0.0], [-9.567, 5.524, 0.0], [0.0, 0.0, 45.089]], "sites_fractional": [["Ga", 0.0014, 0.4981, 0.6241], ["Ga", 0.168, 0.833, 0.6197], ["Ga", 0.9905, 0.9917, 0.6258], ["Ga", 0.1659, 0.3279, 0.6219], ["Ga", 0.3329, 0.6678, 0.6206], ["Ga", 0.3354, 0.1649, 0.6255], ["Ga", 0.4948, 0.4998, 0.6235], ["Ga", 0.6674, 0.8319, 0.6217], ["Ga", 0.5, 0.9988, 0.6152], ["Ga", 0.68, 0.3377, 0.62], ["Ga", 0.8365, 0.6651, 0.6225], ["Ga", 0.8335, 0.1624, 0.6243], ["N", 0.1676, 0.6667, 0.6069], ["N", 0.3364, 0.0041, 0.607], ["N", 0.165, 0.1568, 0.6098], ["N", 0.331, 0.4989, 0.6074], ["N", 0.5006, 0.8326, 0.6069], ["N", 0.5044, 0.3346, 0.6108], ["N", 0.6656, 0.6621, 0.609], ["N", 0.8324, 0.9975, 0.6076], ["N", 0.6683, 0.164, 0.6075], ["N", 0.8419, 0.5059, 0.6064], ["N", 0.0003, 0.8336, 0.6084], ["N", 0.9987, 0.3293, 0.6092], ["Ga", 0.166, 0.6659, 0.5644], ["Ga", 0.3323, 0.0012, 0.5638], ["Ga", 0.1655, 0.1637, 0.566], ["Ga", 0.3327, 0.4993, 0.5646], ["Ga", 0.5003, 0.8317, 0.5636], ["Ga", 0.4998, 0.3335, 0.5658], ["Ga", 0.6666, 0.6655, 0.5654], ["Ga", 0.8342, 0.0002, 0.5651], ["Ga", 0.6691, 0.1675, 0.5639], ["Ga", 0.836, 0.5024, 0.5642], ["Ga", 0.9992, 0.834, 0.5652], ["Ga", 0.9997, 0.333, 0.5657], ["N", 0.0, 0.5, 0.5505], ["N", 0.1667, 0.8333, 0.5505], ["N", 0.0, 0.0, 0.5505], ["N", 0.1667, 0.3333, 0.5505], ["N", 0.3333, 0.6667, 0.5505], ["N", 0.3333, 0.1667, 0.5505], ["N", 0.5, 0.5, 0.5505], ["N", 0.6667, 0.8333, 0.5505], ["N", 0.5, 0.0, 0.5505], ["N", 0.6667, 0.3333, 0.5505], ["N", 0.8333, 0.6667, 0.5505], ["N", 0.8333, 0.1667, 0.5505], ["Ga", 0.0, 0.5, 0.5071], ["Ga", 0.1667, 0.8333, 0.5071], ["Ga", 0.0, 0.0, 0.5071], ["Ga", 0.1667, 0.3333, 0.5071], ["Ga", 0.3333, 0.6667, 0.5071], ["Ga", 0.3333, 0.1667, 0.5071], ["Ga", 0.5, 0.5, 0.5071], ["Ga", 0.6667, 0.8333, 0.5071], ["Ga", 0.5, 0.0, 0.5071], ["Ga", 0.6667, 0.3333, 0.5071], ["Ga", 0.8333, 0.6667, 0.5071], ["Ga", 0.8333, 0.1667, 0.5071], ["N", 0.1667, 0.6667, 0.4929], ["N", 0.3333, 1.0, 0.4929], ["N", 0.1667, 0.1667, 0.4929], ["N", 0.3333, 0.5, 0.4929], ["N", 0.5, 0.8333, 0.4929], ["N", 0.5, 0.3333, 0.4929], ["N", 0.6667, 0.6667, 0.4929], ["N", 0.8333, 1.0, 0.4929], ["N", 0.6667, 0.1667, 0.4929], ["N", 0.8333, 0.5, 0.4929], ["N", 0.0, 0.8333, 0.4929], ["N", 1.0, 0.3333, 0.4929], ["Ga", 0.1667, 0.6667, 0.4495], ["Ga", 0.3333, 1.0, 0.4495], ["Ga", 0.1667, 0.1667, 0.4495], ["Ga", 0.3333, 0.5, 0.4495], ["Ga", 0.5, 0.8333, 0.4495], ["Ga", 0.5, 0.3333, 0.4495], ["Ga", 0.6667, 0.6667, 0.4495], ["Ga", 0.8333, 1.0, 0.4495], ["Ga", 0.6667, 0.1667, 0.4495], ["Ga", 0.8333, 0.5, 0.4495], ["Ga", 0.0, 0.8333, 0.4495], ["Ga", 1.0, 0.3333, 0.4495], ["N", 0.0, 0.5, 0.4353], ["N", 0.1667, 0.8333, 0.4353], ["N", 0.0, 0.0, 0.4353], ["N", 0.1667, 0.3333, 0.4353], ["N", 0.3333, 0.6667, 0.4353], ["N", 0.3333, 0.1667, 0.4353], ["N", 0.5, 0.5, 0.4353], ["N", 0.6667, 0.8333, 0.4353], ["N", 0.5, 0.0, 0.4353], ["N", 0.6667, 0.3333, 0.4353], ["N", 0.8333, 0.6667, 0.4353], ["N", 0.8333, 0.1667, 0.4353], ["Ga", 0.0, 0.5, 0.3919], ["Ga", 0.1667, 0.8333, 0.3919], ["Ga", 0.0, 0.0, 0.3919], ["Ga", 0.1667, 0.3333, 0.3919], ["Ga", 0.3333, 0.6667, 0.3919], ["Ga", 0.3333, 0.1667, 0.3919], ["Ga", 0.5, 0.5, 0.3919], ["Ga", 0.6667, 0.8333, 0.3919], ["Ga", 0.5, 0.0, 0.3919], ["Ga", 0.6667, 0.3333, 0.3919], ["Ga", 0.8333, 0.6667, 0.3919], ["Ga", 0.8333, 0.1667, 0.3919], ["N", 0.1667, 0.6667, 0.3777], ["N", 0.3333, 1.0, 0.3777], ["N", 0.1667, 0.1667, 0.3777], ["N", 0.3333, 0.5, 0.3777], ["N", 0.5, 0.8333, 0.3777], ["N", 0.5, 0.3333, 0.3777], ["N", 0.6667, 0.6667, 0.3777], ["N", 0.8333, 1.0, 0.3777], ["N", 0.6667, 0.1667, 0.3777], ["N", 0.8333, 0.5, 0.3777], ["N", 0.0, 0.8333, 0.3777], ["N", 1.0, 0.3333, 0.3777], ["H", 0.3333, 1.0, 0.355], ["H", 0.1667, 0.1667, 0.355], ["H", 0.3333, 0.5, 0.355], ["H", 0.5, 0.8333, 0.355], ["H", 0.6667, 0.6667, 0.355], ["H", 0.6667, 0.1667, 0.355], ["H", 0.8333, 0.5, 0.355], ["H", 0.0, 0.8333, 0.355], ["H", 1.0, 0.3333, 0.355], ["Ga", 0.0012, 0.5047, 0.9997], ["Ga", 0.1659, 0.8372, 0.0019], ["Ga", 0.0032, 0.0024, 0.9972], ["Ga", 0.1547, 0.3251, 0.9997], ["Ga", 0.3312, 0.6696, 0.0014], ["Ga", 0.3295, 0.1658, 0.001], ["Ga", 0.4981, 0.4963, 0.0022], ["Ga", 0.6601, 0.8277, 0.9986], ["Ga", 0.5021, 0.0051, 0.0003], ["Ga", 0.6665, 0.3356, 0.0009], ["Ga", 0.8332, 0.6718, 0.001], ["Ga", 0.8341, 0.1729, 0.9992], ["N", 0.1647, 0.6683, 0.0152], ["N", 0.3346, 0.0018, 0.0145], ["N", 0.1639, 0.1657, 0.0154], ["N", 0.3281, 0.497, 0.0123], ["N", 0.5006, 0.8366, 0.0143], ["N", 0.4989, 0.331, 0.0151], ["N", 0.6634, 0.6662, 0.0153], ["N", 0.8313, 0.9995, 0.0108], ["N", 0.6682, 0.1712, 0.015], ["N", 0.8342, 0.5036, 0.0133], ["N", 0.9988, 0.8366, 0.0149], ["N", 0.9979, 0.3391, 0.0147], ["Ga", 0.1659, 0.6666, 0.0579], ["Ga", 0.3339, 0.0005, 0.0576], ["Ga", 0.1658, 0.166, 0.0576], ["Ga", 0.3317, 0.4989, 0.057], ["Ga", 0.5009, 0.8345, 0.0574], ["Ga", 0.4998, 0.3324, 0.058], ["Ga", 0.6667, 0.6674, 0.0579], ["Ga", 0.8334, 0.9997, 0.0559], ["Ga", 0.667, 0.1672, 0.0576], ["Ga", 0.8339, 0.5006, 0.0572], ["Ga", 0.9998, 0.8345, 0.0576], ["Ga", 0.9997, 0.3343, 0.0576], ["N", 0.0, 0.5, 0.0718], ["N", 0.1667, 0.8333, 0.0718], ["N", 0.0, 0.0, 0.0718], ["N", 0.1667, 0.3333, 0.0718], ["N", 0.3333, 0.6667, 0.0718], ["N", 0.3333, 0.1667, 0.0718], ["N", 0.5, 0.5, 0.0718], ["N", 0.6667, 0.8333, 0.0718], ["N", 0.5, 0.0, 0.0718], ["N", 0.6667, 0.3333, 0.0718], ["N", 0.8333, 0.6667, 0.0718], ["N", 0.8333, 0.1667, 0.0718], ["Ga", 0.0, 0.5, 0.1152], ["Ga", 0.1667, 0.8333, 0.1152], ["Ga", 0.0, 0.0, 0.1152], ["Ga", 0.1667, 0.3333, 0.1152], ["Ga", 0.3333, 0.6667, 0.1152], ["Ga", 0.3333, 0.1667, 0.1152], ["Ga", 0.5, 0.5, 0.1152], ["Ga", 0.6667, 0.8333, 0.1152], ["Ga", 0.5, 0.0, 0.1152], ["Ga", 0.6667, 0.3333, 0.1152], ["Ga", 0.8333, 0.6667, 0.1152], ["Ga", 0.8333, 0.1667, 0.1152], ["N", 0.1667, 0.6667, 0.1294], ["N", 0.3333, 1.0, 0.1294], ["N", 0.1667, 0.1667, 0.1294], ["N", 0.3333, 0.5, 0.1294], ["N", 0.5, 0.8333, 0.1294], ["N", 0.5, 0.3333, 0.1294], ["N", 0.6667, 0.6667, 0.1294], ["N", 0.8333, 1.0, 0.1294], ["N", 0.6667, 0.1667, 0.1294], ["N", 0.8333, 0.5, 0.1294], ["N", 0.0, 0.8333, 0.1294], ["N", 1.0, 0.3333, 0.1294], ["Ga", 0.1667, 0.6667, 0.1728], ["Ga", 0.3333, 1.0, 0.1728], ["Ga", 0.1667, 0.1667, 0.1728], ["Ga", 0.3333, 0.5, 0.1728], ["Ga", 0.5, 0.8333, 0.1728], ["Ga", 0.5, 0.3333, 0.1728], ["Ga", 0.6667, 0.6667, 0.1728], ["Ga", 0.8333, 1.0, 0.1728], ["Ga", 0.6667, 0.1667, 0.1728], ["Ga", 0.8333, 0.5, 0.1728], ["Ga", 0.0, 0.8333, 0.1728], ["Ga", 1.0, 0.3333, 0.1728], ["N", 0.0, 0.5, 0.187], ["N", 0.1667, 0.8333, 0.187], ["N", 0.0, 0.0, 0.187], ["N", 0.1667, 0.3333, 0.187], ["N", 0.3333, 0.6667, 0.187], ["N", 0.3333, 0.1667, 0.187], ["N", 0.5, 0.5, 0.187], ["N", 0.6667, 0.8333, 0.187], ["N", 0.5, 0.0, 0.187], ["N", 0.6667, 0.3333, 0.187], ["N", 0.8333, 0.6667, 0.187], ["N", 0.8333, 0.1667, 0.187], ["Ga", 0.0, 0.5, 0.2304], ["Ga", 0.1667, 0.8333, 0.2304], ["Ga", 0.0, 0.0, 0.2304], ["Ga", 0.1667, 0.3333, 0.2304], ["Ga", 0.3333, 0.6667, 0.2304], ["Ga", 0.3333, 0.1667, 0.2304], ["Ga", 0.5, 0.5, 0.2304], ["Ga", 0.6667, 0.8333, 0.2304], ["Ga", 0.5, 0.0, 0.2304], ["Ga", 0.6667, 0.3333, 0.2304], ["Ga", 0.8333, 0.6667, 0.2304], ["Ga", 0.8333, 0.1667, 0.2304], ["N", 0.1667, 0.6667, 0.2446], ["N", 0.3333, 1.0, 0.2446], ["N", 0.1667, 0.1667, 0.2446], ["N", 0.3333, 0.5, 0.2446], ["N", 0.5, 0.8333, 0.2446], ["N", 0.5, 0.3333, 0.2446], ["N", 0.6667, 0.6667, 0.2446], ["N", 0.8333, 1.0, 0.2446], ["N", 0.6667, 0.1667, 0.2446], ["N", 0.8333, 0.5, 0.2446], ["N", 0.0, 0.8333, 0.2446], ["N", 1.0, 0.3333, 0.2446], ["H", 0.3333, 1.0, 0.2672], ["H", 0.1667, 0.1667, 0.2672], ["H", 0.3333, 0.5, 0.2672], ["H", 0.5, 0.8333, 0.2672], ["H", 0.6667, 0.6667, 0.2672], ["H", 0.6667, 0.1667, 0.2672], ["H", 0.8333, 0.5, 0.2672], ["H", 0.0, 0.8333, 0.2672], ["H", 1.0, 0.3333, 0.2672], ["O", 0.3208, 0.5477, 0.9045], ["Be", 0.4078, 0.362, 0.8002], ["O", 0.452, 0.0635, 0.766], ["Be", 0.1142, 0.4243, 0.7574], ["O", 0.6975, 0.2979, 0.7549], ["O", 0.1685, 0.575, 0.7645], ["O", 0.7868, 0.9256, 0.8069], ["O", 0.7929, 0.357, 0.6529], ["O", 0.2134, 0.8654, 0.6583], ["O", 0.8642, 0.167, 0.8119], ["Be", 0.9323, 0.7192, 0.7795], ["O", 0.6628, 0.3401, 0.9584], ["Be", 0.3259, 0.016, 0.8845], ["O", 0.3344, 0.3341, 0.7102], ["O", 0.2255, 0.0172, 0.7947], ["O", 0.1575, 0.6736, 0.9111], ["O", 0.5342, 0.6685, 0.7095], ["O", 0.3708, 0.3613, 0.8736], ["Be", 0.089, 0.9483, 0.8547], ["O", 0.6691, 0.9658, 0.8747], ["Si", 0.2366, 0.2815, 0.8492], ["O", 0.7248, 0.436, 0.7022], ["Be", 0.6592, 0.6685, 0.7255], ["Si", 0.5957, 0.4208, 0.9396], ["Si", 0.1976, 0.8518, 0.6929], ["Be", 0.816, 0.2514, 0.8359], ["Be", 0.9873, 0.276, 0.8885], ["Si", 0.7569, 0.1075, 0.8928], ["O", 0.3652, 0.1663, 0.6661], ["Si", 0.2134, 0.6077, 0.6813], ["Si", 0.1131, 0.6791, 0.7651], ["O", 0.0799, 0.2467, 0.9633], ["O", 0.3437, 0.9811, 0.7083], ["O", 0.0765, 0.5309, 0.6615], ["O", 0.8209, 0.1097, 0.663], ["O", 0.1542, 0.8245, 0.9612], ["Be", 0.8002, 0.4897, 0.876], ["O", 0.2433, 0.5008, 0.6998], ["O", 0.3618, 0.0216, 0.9176], ["Be", 0.1901, 0.7104, 0.9514], ["O", 0.1931, 0.3082, 0.6608], ["O", 0.0403, 0.5522, 0.9581], ["O", 0.4396, 0.1495, 0.8679], ["O", 0.5226, 0.5233, 0.8006], ["Si", 0.3312, 0.7446, 0.8334], ["O", 0.6444, 0.8187, 0.6618], ["Si", 0.3087, 0.4134, 0.6834], ["Be", 0.4865, 0.9961, 0.9275], ["O", 0.176, 0.9028, 0.8741], ["O", 0.4967, 0.8675, 0.736], ["O", 0.9457, 0.8706, 0.8397], ["Si", 0.2661, 0.3871, 0.8989], ["Be", 0.9203, 0.813, 0.6814], ["O", 0.5906, 0.1638, 0.6827], ["O", 0.6493, 0.129, 0.9139], ["O", 0.3605, 0.692, 0.6619], ["O", 0.6054, 0.7631, 0.9587], ["O", 0.8102, 0.7181, 0.712], ["Be", 0.6616, 0.6571, 0.9503], ["O", 0.8275, 0.2165, 0.9599], ["Si", 0.0082, 0.5719, 0.8286], ["Si", 0.1073, 0.0224, 0.7724], ["O", 0.9544, 0.3292, 0.7618], ["Be", 0.9292, 0.0695, 0.8091], ["O", 0.8596, 0.6648, 0.663], ["O", 0.9004, 0.1362, 0.9101], ["O", 0.9113, 0.5818, 0.8534], ["Si", 0.7946, 0.7987, 0.8249], ["O", 0.8729, 0.5099, 0.9094], ["Be", 0.9318, 0.3097, 0.7945], ["Be", 0.4862, 0.3099, 0.8838], ["Be", 0.29, 0.1244, 0.82], ["O", 0.058, 0.8506, 0.7033], ["O", 0.8175, 0.6912, 0.9609], ["Be", 0.8255, 0.1388, 0.696], ["O", 0.6383, 0.3828, 0.8653], ["O", 0.7895, 0.6883, 0.7956], ["O", 0.9893, 0.8668, 0.7625], ["Be", 0.6166, 0.1471, 0.7678], ["Si", 0.2733, 0.2824, 0.7432], ["O", 0.5382, 0.045, 0.9608], ["Be", 0.9594, 0.7773, 0.731], ["Be", 0.5243, 0.8624, 0.8842], ["O", 0.2165, 0.2558, 0.9192], ["O", 0.764, 0.9982, 0.7114], ["O", 0.4475, 0.2501, 0.8186], ["O", 0.9201, 0.9353, 0.6645], ["Si", 0.6388, 0.6065, 0.7759], ["O", 0.3277, 0.7069, 0.9615], ["O", 0.4649, 0.8374, 0.917], ["O", 0.4571, 0.516, 0.6643], ["O", 0.8367, 0.2776, 0.7081], ["Si", 0.5575, 0.2444, 0.8426], ["Be", 0.9585, 0.2356, 0.9411], ["Be", 0.6793, 0.1793, 0.9479], ["O", 0.1998, 0.7134, 0.7045], ["O", 0.0318, 0.6756, 0.7987], ["Be", 0.7393, 0.0306, 0.7958], ["Be", 0.3195, 0.9411, 0.7887], ["Be", 0.8328, 0.305, 0.743], ["O", 0.9326, 0.4076, 0.8187], ["O", 0.1364, 0.3181, 0.8708], ["Be", 0.6419, 0.3824, 0.7347], ["O", 0.3109, 0.1766, 0.9611], ["O", 0.2056, 0.3647, 0.7555], ["Be", 0.792, 0.5909, 0.6918], ["Be", 0.378, 0.1528, 0.9339], ["O", 0.3809, 0.7773, 0.8686], ["O", 0.6915, 0.0599, 0.7668], ["O", 0.1876, 0.115, 0.8464], ["O", 0.0515, 0.1044, 0.7914], ["Be", 0.3912, 0.9196, 0.7422], ["Be", 0.8487, 0.6511, 0.9272], ["Si", 0.0141, 0.5187, 0.9224], ["O", 0.535, 0.4959, 0.9619], ["O", 0.2447, 0.8363, 0.7604], ["O", 0.66, 0.2031, 0.8272], ["O", 0.8488, 0.2425, 0.8696], ["Be", 0.7819, 0.9501, 0.6756], ["O", 0.166, 0.6248, 0.8385], ["O", 0.9877, 0.7816, 0.9168], ["O", 0.9699, 0.6529, 0.748], ["O", 0.1813, 0.1094, 0.7422], ["O", 0.6446, 0.5193, 0.7479], ["O", 0.6822, 0.5647, 0.9195], ["O", 0.4144, 0.6771, 0.8189], ["O", 0.6541, 0.7049, 0.842], ["Be", 0.1593, 0.1683, 0.9491], ["Be", 0.5159, 0.6301, 0.8248], ["O", 0.624, 0.7269, 0.7584], ["Be", 0.051, 0.8682, 0.9462], ["Be", 0.6601, 0.9729, 0.7369], ["Be", 0.4739, 0.767, 0.9462], ["Si", 0.7396, 0.311, 0.6858], ["Si", 0.4399, 0.1418, 0.6937], ["Be", 0.1024, 0.7854, 0.8976], ["Be", 0.4294, 0.1848, 0.755], ["Be", 0.514, 0.6892, 0.6761], ["O", 0.4862, 0.2382, 0.7234], ["O", 0.0286, 0.3846, 0.9154], ["O", 0.2765, 0.346, 0.8175], ["O", 0.3913, 0.2935, 0.7676], ["O", 0.4863, 0.2983, 0.9179], ["O", 0.3489, 0.8809, 0.8168], ["Be", 0.3157, 0.6885, 0.8992], ["O", 0.0458, 0.9985, 0.9573], ["Be", 0.5121, 0.7377, 0.7364]]}, "definitions": "The barrier for holes is the channel's valence edge less the insulator's, and that for electrons is the insulator's conduction edge less the channel's. By our own rule, the glass's valence edge passes over one filled level for every 20 anions, which in oxides usually puts it 0.2 to 0.7 eV under the highest, and with nitrogen can put it further. Its conduction edge passes over up to as many empty levels that are spread over fewer than ten atoms.", "run_times": ["r²SCAN and HSE06 on the channel's crystal (4 atoms): 11 s on 16 vCPUs (Intel Xeon).", "melt, quench and vibrations of the glass with PET-MAD, 6 runs (138 atoms): 3,272 to 3,628 s each on 4 vCPUs (AMD EPYC).", "r²SCAN relaxation of the glass in the DFT code, 6 runs (138 atoms): 117 to 315 s each on 16 vCPUs (AMD EPYC).", "levels of the glass in the DFT code, once with HSE06 and twice with dielectric-dependent PBE0, 6 runs (138 atoms): 166 to 280 s each on 16 vCPUs (AMD EPYC, Intel Xeon).", "melt and quench of the insulator on the channel with PET-MAD, 10 runs (315 atoms): 1,705 to 2,707 s each on 16 vCPUs (AMD EPYC).", "r²SCAN relaxation of the stack in the DFT code, 10 runs (405 atoms): 248 to 1,138 s each on 16 vCPUs (AMD EPYC, Intel Xeon)."]}